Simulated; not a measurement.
{"formula": "Mg2ZrIn4Sn", "space_group": "I4/mmm", "property": "optical response and colour of a metal", "method": {"name": "r²SCAN", "program": "dft", "known_error": "In our tests on 21 metals, its reflectance near 633 nm missed the measured one by 4 percentage points in the median, but by 19 to 28 in copper, TiN and AuAl₂, and in an earlier test by 38 in VN."}, "notes": ["The spectrum is that of independent particles, without local fields or spin–orbit coupling. The free electrons' damping isn't calculated, but taken as 0.1 eV. The transitions between bands are smeared by 0.1 eV, and their lifetimes, which would smooth peaks and dips, are left out.", "A reflectance is a flat surface's at normal incidence, and the colour is that of its mirror reflection in daylight. They and ε are means over polarisations. The film is free-standing and has that mean ε, and the sunlight is AM1.5G. The sphere is far smaller than the wavelength, and a value for a range is a mean over photon energy. The dip is the lowest clear local minimum from 390 to 750 nm, and its place is only rough.", "The lowest plasmon is taken as the first energy at which ε₁ rises through zero with an ε₂ under 2, or under 5 if that zero is sharp. The strongest peak of energy loss can lie far higher. Over 8 eV ε₁ often grazes zero, so the plasmon can be many eV wide, and another zero could have counted. Its energy hasn't been tested against measurement."], "structure": {"cell": {"a": 6.453, "c": 8.866}, "sites": [["Mg", "4c", 0, 0.5, 0], ["Zr", "2a", 0, 0, 0], ["In", "8f", 0.25, 0.25, 0.25], ["Sn", "2b", 0, 0, 0.5]], "relaxed_in": "r²SCAN", "starting_structure": "a calculated one from the Alexandria database"}, "values": {"unscreened_plasma_energy_of_free_electrons_eV": 5.42, "least_unscreened_plasma_energy_over_polarisations_eV": 4.97, "polarisation_of_plasmon_and_onset": "along c", "lowest_plasmon_eV": 12.46, "interband_onset_eV": null, "reflectance_percent": {"450 nm": 70, "550 nm": 72, "633 nm": 71, "650 nm": 70}, "permittivity_at_633_nm": {"ε1": -15, "ε2": 38}, "dip_in_reflectance": {"wavelength_nm": 740, "reflectance_percent": 68}, "interband_ε2": {"0.5 eV": 74, "0.75 eV": 70, "1 eV": 67, "1.25 eV": 51, "1.5 eV": 38, "2 eV": 36, "3 eV": 14, "5 eV": 4.3}, "plasmonic_quality_−ε1/ε2_at_633_nm": 0.4, "colour_CIELAB": {"L*": 88, "a*": -1, "b*": 1, "C*": 1}, "sunlight_absorbed_by_an_opaque_piece_percent": 28, "daylight_through_a_10_nm_film_percent": 12, "width_of_hyperbolic_range_eV": 0.0, "absorption_of_a_small_sphere_in_water_um2_per_um3": {"400 to 700 nm": 9.7, "700 to 1350 nm": 2.9}, "mean_interband_ε2_from_800_to_2500_nm": 60}, "ground_state": {"method": "r²SCAN", "program": "dft", "energy_above_hull_meV_per_atom": 140, "magnetic_order": "none"}, "notes_on_the_results": {"notes": ["The free electrons' plasma energy is 5.42 eV (5.0 across c and 6.2 along c). The plasmon is given for light polarised along c, where the crystal conducts best. With the transitions between bands, the lowest plasmon lies at 12.46 eV, where that polarisation's ε₁ rises through zero and ε₂, with the free electrons' part, is 0.14.", "For light polarised along c, the ε₂ of the transitions between bands is already over 1 at 0.3 eV, the lowest energy that is looked at, so no onset is given. A clear window, in which it stays under 1 just above the plasmon, is looked for only where the plasmon lies under 5 eV.", "The absorption of a small sphere of it in water has no strong, clear peak between 0.5 and 5 eV, but rises to 65 μm² per μm³ by 5 eV. The sphere's plasmon needs ε₁ near −3.5 and a small ε₂.", "From 0.72 eV to 1.03 eV, ε₁ is negative for one polarisation and positive for another. But to count as hyperbolic it has to be larger in size than ε₂ in both, and no such range is 0.05 eV wide. Within that stretch it comes nearest at 0.88 eV, where ε is 10 + 71i across c and −60 + 75i along c."]}, "run_times": {"this_property": ["r²SCAN single point with independent-particle optics (8 atoms, 7×7×7 k-mesh, 109 bands, k·p interpolation between the k-points): 1.8 min on 4 vCPUs (Intel Xeon)."]}}